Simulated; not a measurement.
{"formula": "BaV(SO4)2", "space_group": "R-3", "property": "orbital make-up of the electronic states", "method": {"name": "r²SCAN+U (U = 1 eV on V), with Löwdin's projections of the states", "program": "our DFT code", "known_error": "In our tests on eleven compounds of Cr to Ni, VASP's U, which acts on other orbitals than our DFT code's, gave the d states 1 to 9 points more of the valence edge, in one made the lowest empty state another band's, and moved the d states' centre up by up to 0.4 eV and the anion's p down by up to 0.6 in the five where those were compared, while another choice of orbitals often changes a share by 10 to 60% of itself."}, "notes": ["Our DFT code projects the states on free atoms' orbitals, made orthogonal by Löwdin's method, and our own script averages over energy, so counts and shares are approximate.", "A shell's centre is the mean energy of the middle 80% of its filled states, over all its element's atoms, and its marks are the means around their 10% and 90% points. Its count includes its share of the bonds, so a formally empty shell has one too.", "What a shell has below the lowest energy that is counted, as in the 2s bands of N, O and F, is left out, so its count can be short.", "Energies are from the valence-band top, and states are counted down to −12 eV, or −17 for Ba 5p. A shell may have gaps between its marks, so its centre is a mean and needn't be a level. Weight in a distant band can pull a mark far out, and the centre too.", "The U lowers the filled states of the shell that it acts on and raises the empty ones, so these figures depend on its size.", "The shares of the highest filled and the lowest empty state are means over any states that are degenerate with them. Those within 0.3 eV can differ, since a flatter band nearby can outweigh that state.", "The rest of the states lies in shells that aren't named, such as most elements' outer s, or in no orbital, as between the atoms. Most metals' empty p shells aren't projected on, so their neighbours' counts and shares take in part of that weight.", "The empty d shell of Ba is projected on for the shares, and not for the counts.", "The d shell of Ba is wide enough to take in part of the neighbours' states, so its weight in the filled states can be too high.", "These states are calculated without spin–orbit coupling, which would split Ba 5p.", "The remaining notes are on the crystal's structure and ground state.", "In our tests on oxides, the gap in r²SCAN with a U missed measured ones by 0.5 eV on average, and was about as often too wide as too narrow.", "r²SCAN+U can choose the wrong magnetic order, or give one to a crystal that really has none."], "caution": "The crystal's structure or ground state is in some doubt; see the notes after the results.", "structure": {"cell": {"a": 4.932, "c": 22.141}, "sites": [["Ba", "3a", 0, 0, 0], ["V", "3b", 0, 0, 0.5], ["S", "6c", 0, 0, 0.2449], ["O", "6c", 0, 0, 0.312], ["O", "18f", 0.0133, 0.2922, 0.2246]], "relaxed_in": "r²SCAN+U (U = 1 eV on V)", "starting_structure": "a calculated one from the Alexandria database"}, "values": {"filled_shells": {"Ba 5p": {"electrons_per_atom": 6.0, "centre_eV": -13.29, "lower_mark_eV": -13.3, "upper_mark_eV": -12.2}, "V 3d": {"electrons_per_atom": 3.4, "centre_eV": -0.7, "lower_mark_eV": -6.1, "upper_mark_eV": 0.0}, "S 3p": {"electrons_per_atom": 1.2, "centre_eV": -9.07, "lower_mark_eV": -9.5, "upper_mark_eV": -7.1}, "O 2p": {"electrons_per_atom": 4.9, "centre_eV": -5.74, "lower_mark_eV": -9.5, "upper_mark_eV": -3.5}}, "shares_within_0.3_eV_of_the_valence_band_top_percent": {"V 3d": 91, "O 2p": 7, "S 3p": 1, "the rest": 1}, "shares_within_0.3_eV_of_the_conduction_band_bottom_percent": {"V 3d": 75, "O 2p": 6, "Ba 5d": 4, "S 3p": 4, "the rest": 11}, "shares_of_the_highest_filled_state_percent": {"V 3d": 89, "O 2p": 10, "the rest": 1}, "shares_of_the_lowest_empty_state_percent": {"V 3d": 71, "Ba 5d": 8, "O 2p": 6, "S 3p": 5, "the rest": 10}, "other_spins_edge_below_the_valence_band_top_eV": 3.18, "other_spins_edge_above_the_conduction_band_bottom_eV": 0.23, "top_and_bottom_have_opposite_spins": false}, "ground_state": {"method": "r²SCAN+U", "program": "our DFT code", "energy_above_hull_meV_per_atom": 44, "magnetic_order": "ferromagnetic", "kind_of_order_is_decided_in_this_method": false}, "notes_on_the_results": {"notes": ["The highest energy at which Ba 5p holds most of the states is −13.20 eV, and the next band begins 0.90 eV above that.", "The remaining notes are on the crystal's structure and ground state.", "The magnetic order is undecided, since the lowest states are too close to rank with confidence."]}, "run_times": {"this_property": ["Our DFT code, r²SCAN+U single point with density of states, 2 runs (12 atoms, 6×6×6 k-mesh, 13×13×13 k-mesh for the density of states, spin-polarised): 38 to 39 s each on 16 vCPUs (AMD EPYC).", "Of these, the runs added for the analysis of the shells (methods run: r²SCAN+U) used 10 vCPU-minutes.", "Of these, the runs added for the analysis of the band edges (methods run: r²SCAN+U) used 10 vCPU-minutes.", "A calculation may also rest on runs that weren't added for it."]}}